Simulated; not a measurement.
{"formula": "YAsO4", "space_group": "I4_1/amd", "property": "relaxed structure and ground state", "method": {"name": "vdW-DF-cx", "program": "VASP 6.6.1", "in_general": "The crystal is relaxed with density functional theory in VASP, a plane-wave PAW code, using vdW-DF-cx, a nonlocal van der Waals functional, with spin. DFT starts from a learned potential's guess (PET-MAD or PET-OMat) where that lies near the starting structure, and from the starting structure too where the guess goes far. A few collinear magnetic orders are tried wherever a moment survives, and the relaxation keeps the starting symmetry unless such an order lowers it. All this is at 0 K, for perfectly ordered crystals, without zero-point energy, spin–orbit coupling or a Hubbard U. VASP gives the energies, forces and stresses, and our own optimiser moves the atoms and the cell, with the stress corrected for the finite cutoff."}, "structure": {"origin_choice": 2, "cell": {"a": 7.058, "c": 6.298}, "sites": [["Y", "4a", 0, 0.75, 0.125], ["As", "4b", 0, 0.25, 0.375], ["O", "16h", 0, 0.068, 0.199]], "relaxed_in": "vdW-DF-cx", "starting_structure": "a calculated one from the Materials Project", "before_relaxation": {"space_group": "I4_1/amd", "origin_choice": 2, "cell": {"a": 7.068, "c": 6.311}, "sites": [["Y", "4a", 0, 0.75, 0.125], ["As", "4b", 0, 0.25, 0.375], ["O", "16h", 0, 0.0682, 0.2]]}}, "values": {"volume_Å3_per_atom": 13.07, "density_g_per_cm3": 4.82, "formation_energy_eV_per_atom": -2.505, "band_gap_eV": 4.07, "least_direct_gap_eV": 4.07, "magnetic_order": "none"}, "notes_on_the_results": {"notes": ["Relaxed YAsO₄: space group I4_1/amd, 12 atoms in the primitive cell, 13.07 Å³ per atom, 4.82 g/cm³", "Neighbours: Y has 8 O (4 at 2.29 and 4 at 2.41 Å). As has 4 O at 1.70 Å [AsO₄ tetrahedron, angles 98 to 115°]. O has 1 As at 1.70 Å and 2 Y at 2.29 and 2.41 Å. The shortest Y–Y distance is 3.86 Å.", "Formation energy: −2.505 eV per atom, from hcp Y (space group P6_3/mmc), grey As (space group R-3m) and O₂ molecules.", "Magnetism: no moments survive from a start with parallel spins.", "Band gap (vdW-DF-cx): 4.07 eV, direct, at Γ."]}, "run_times": {"this_calculation": ["VASP, vdW-DF-cx single point, 2 runs (12 atoms): 43 s (3×3×3 k-mesh, spin-polarised, light settings) and 76 s (5×5×5 k-mesh) on 16 vCPUs.", "The learned potential PET-OMat, finite-difference Hessian to precondition DFT's relaxation (12 atoms): 10 s on 4 vCPUs (AMD EPYC).", "VASP, vdW-DF-cx relaxation (12 atoms, 3×3×3 k-mesh, 4 steps): 2.1 min on 16 vCPUs (AMD EPYC).", "VASP, vdW-DF-cx single point with band energies (12 atoms, 4×4×4 k-mesh, bands at 79 k-points): 1.9 min on 16 vCPUs (Intel Xeon).", "Together these used 96 vCPU-minutes."]}}